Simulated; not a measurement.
{"formula": "MgCr2O4", "space_group": "Fd-3m", "property": "relaxed structure and formation energy", "method": {"name": "r²SCAN+U (U = 1 eV on Cr)", "program": "dft", "known_error": "On oxides and halides with a U in our tests, it missed measured formation enthalpies by 0.03 eV per atom and volumes by 1% on average. Its competing phases and elements may have used any of our builds. Put on one zero, their energies agreed within 0.13 meV per atom in nine of ten, but about one magnetic run in fifty ended in another state."}, "notes": ["A learned potential took the relaxation's first steps, and DFT finished it. No distortion of lower symmetry was looked for, except any that an order of spins or orbitals brings, so the crystal may be unstable against one.", "The hull is built from a list of measured and predicted phases of these elements, in the same method. Most of those were relaxed by a learned potential and then loosely by DFT, which in a few left the potential's cell as it was.", "The energies of the metals with a U, and of O₂, F₂ and Cl₂, each have a shift that is fitted to measured formation enthalpies.", "The formation energy is relative to hcp Mg, Cr's fitted energy and O₂'s fitted energy.", "Its gap is called direct or indirect in the zone of the magnetic cell, which is twice as large as the crystal's primitive cell and folds its bands.", "In our tests on oxides, the gap in r²SCAN with a U missed measured ones by 0.5 eV on average, and was about as often too wide as too narrow.", "r²SCAN+U can choose the wrong magnetic order, or give one to a crystal that really has none."], "caution": "Some of these results are doubtful; see the notes after them.", "structure": {"origin_choice": 2, "cell": {"a": 8.346}, "sites": [["Mg", "8a", 0.125, 0.125, 0.125], ["Cr", "16d", 0.5, 0.5, 0.5], ["O", "32e", 0.261, 0.261, 0.261]], "relaxed_in": "r²SCAN+U (U = 1 eV on Cr)", "before_relaxation": {"source": "a measured one from the Crystallography Open Database", "space_group": "Fd-3m", "origin_choice": 2, "cell": {"a": 8.329}, "sites": [["Mg", "8a", 0.125, 0.125, 0.125], ["Cr", "16d", 0.5, 0.5, 0.5], ["O", "32e", 0.2613, 0.2613, 0.2613]]}}, "values": {"formation_energy_eV_per_atom": -2.621, "energy_above_hull_meV_per_atom": 0, "band_gap_eV": 3.25, "gap_is_direct": true, "least_direct_gap_eV": 3.25, "density_g_per_cm3": 4.39, "volume_Å3_per_atom": 10.38, "magnetic_order": "antiferromagnetic", "kind_of_order_is_decided_in_this_method": true, "net_moment_μB_per_formula_unit": 0.0, "dimensions_of_bonding": 3, "is_polar": false, "nearest_neighbours_Å": {"Mg–O": 1.97, "Cr–O": 2.0}, "neighbours": {"Mg": "4 O at 1.97 Å [MgO₄ tetrahedron]", "Cr": "6 O at 2.00 Å [CrO₆ octahedron, angles 85 to 95°]", "O": "1 Mg at 1.97 Å and 3 Cr at 2.00 Å"}, "shortest_distances_of_other_pairs_Å": {"Cr–Cr": 2.95, "Mg–Cr": 3.46, "Mg–Mg": 3.61}, "lowest_mixture_of_other_formulas": [{"formula": "Cr2O3", "space_group": "R-3c", "share_of_atoms": 0.714, "formation_energy_eV_per_atom": -2.375, "structure_is_from": "the Materials Project"}, {"formula": "MgO", "space_group": "Fm-3m", "share_of_atoms": 0.286, "formation_energy_eV_per_atom": -3.047, "structure_is_from": "the Materials Project"}], "energy_above_that_mixture_meV_per_atom": -54}, "measured": ["Measured at an unlisted temperature: a = 8.329 Å (Tarantino et al., IUCrJ, 2016; COD 1543900). The relaxed volume is 0.6% larger. In the measured cell, the relaxed fractional coordinates put every atom within 0.01 Å of its measured place.", "Measured on MgCr2O4 (Fd-3m): band gap 3.47 eV (nanostructure, UV-vis absorbance).", "Measured on MgCr2O4 (Fd-3m): band gap 2.98 eV (nanostructure).", "Measured: density 4.39 g/cm³ (magnesiochromite (spinel)).", "Measured: density 4.43 g/cm³ (spinel, given as specific gravity).", "Measured: density 4.414 g/cm³ (spinel, calculated from cell).", "Measured: formation enthalpy -1777.8 kJ/mol (spinel, 298 K).", "Measured: formation enthalpy -1783.6 kJ/mol (picrochromite, 298.15 K).", "Measured: formation enthalpy -1784.1 kJ/mol, or -2.6415 eV/atom (298 K).", "Measured on MgCr2O4 (Fd-3m): optical gap 1.95 eV (nanostructure, diffuse reflectance).", "Measured: volume 10.33 Å³/atom (diffraction).", "Measured: volume 10.32 Å³/atom (293 K, diffraction)."], "notes_on_the_results": {"notes": ["Through its 4 O, Mg shares corners with 12 Cr. Through its 6 O, Cr shares edges with 6 Cr, and corners with 6 Mg.", "Learned potentials relaxed some other structures of this formula and put them higher, and DFT didn't calculate them. The nearest are in space groups Cmcm and R3m, and are estimated to lie about 95 and 120 meV per atom higher.", "The relaxed crystal is itself among the listed phases, one from the Materials Project, and the Materials Project or the COD lists a sample in its space group.", "In its magnetic order, a distortion strains the crystal by up to 0.3% and shifts atoms by up to 0.01 Å, which is averaged out in the structure that is given.", "Occupations of the d shells' natural orbitals, out of 1 for each spin, with U = 1 eV on Cr: Cr, majority 0.99, 0.98 × 2, 0.31, 0.30 and minority 0.24 × 2, 0.09 × 3."]}, "run_times": {"relaxation_and_ground_state": ["r²SCAN+U single point, 9 runs: from 3 s (14 atoms, 4×4×4 k-mesh, spin-polarised, light settings) to 41 s (28 atoms, 150 k-points, spin-polarised) on 4 vCPUs, summing to 1.9 min.", "r²SCAN+U relaxation, 2 runs (spin-polarised, 5 steps): 10 s (14 atoms, 4×4×4 k-mesh) and 22 s (28 atoms, 36 k-points) on 4 vCPUs (Intel Xeon).", "r²SCAN+U single point with band energies, 2 runs (28 atoms, 150 k-points, spin-polarised): 13 s (bands at 19 k-points) and 25 s (bands at 65 k-points) on 16 vCPUs (AMD EPYC).", "r²SCAN+U single point with band energies (28 atoms, 150 k-points, bands at 23 k-points, spin-polarised): 42 s on 4 vCPUs (AMD EPYC 9R45).", "Together these used 23 vCPU-minutes."]}}